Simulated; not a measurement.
{"formula": "(H3O)UVO6", "space_group": "P2_1/c", "property": "Bader charges", "method": {"name": "r²SCAN+rVV10, with Bader's analysis of the density", "program": "our DFT code", "known_error": "In our tests on over 100 crystals, our DFT code's and VASP's mean charges of an element differed by 0.01 e in the median, and by about 0.3 e at most, in perchlorates, where our DFT code's match a calculation with all the electrons."}, "notes": ["Sites are numbered by element in the order of the structure's list, and are given only where an element's atoms differ by 0.05 e or more.", "A Bader charge is not an oxidation state: in a salt it's usually smaller, and in an alloy it also counts how the atoms share the space.", "Our own script averages the atoms' charges, and gives any maximum of the density on a bond between two like atoms of a non-metal or metalloid to those atoms.", "The values leave out spin–orbit coupling.", "The remaining notes are on the crystal's structure and ground state.", "Where empty 5f levels set the gap, that in r²SCAN+rVV10 can be far narrower than a hybrid functional's, and we haven't tested it against measurement.", "With spin–orbit coupling a gap in r²SCAN+rVV10 is usually too narrow, so it needn't be nearer the real one than the gap without."], "caution": "The crystal's structure or ground state is in some doubt; see the notes after the results.", "structure": {"cell": {"a": 6.72, "b": 8.191, "c": 10.432, "beta": 108.19}, "sites": [["U", "4e", 0.0191, 0.0232, 0.3222], ["V", "4e", 0.1338, 0.6423, 0.5581], ["O", "4e", 0.0358, 0.06, 0.1091], ["O", "4e", 0.0593, 0.6526, 0.0015], ["O", "4e", 0.1403, 0.7091, 0.7323], ["O", "4e", 0.245, 0.0551, 0.7424], ["O", "4e", 0.2849, 0.0976, 0.3928], ["O", "4e", 0.3696, 0.622, 0.5627], ["O", "4e", 0.471, 0.236, 0.6401], ["H", "4e", 0.3688, 0.7282, 0.8115], ["H", "4e", 0.3926, 0.1657, 0.6878], ["H", "4e", 0.4335, 0.1995, 0.5451]], "relaxed_in": "r²SCAN+rVV10", "starting_structure": "a calculated one from the Materials Project"}, "values": {"mean_charges_e": {"U": 3.06, "V": 2.27, "O": -1.05, "H": 0.67}, "charges_of_unlike_sites_e": {"O1": -1.14, "O2": -1.13, "O3": -1.19, "O4": -0.95, "O5": -0.96, "O6": -0.75, "O7": -1.23}, "mean_basin_volumes_Å3": {"U": 14.1, "V": 7.1, "O": 15.8, "H": 1.4}}, "ground_state": {"method": "r²SCAN+rVV10", "program": "our DFT code", "energy_above_hull_meV_per_atom": 12, "magnetic_order": "none"}, "notes_on_the_results": {"notes": ["The remaining notes are on the crystal's structure and ground state.", "The ground state's band edges weren't searched for again with spin–orbit coupling, so its gap with that may be too wide."]}, "run_times": {"this_property": ["Our DFT code, r²SCAN+rVV10 single point with Bader charges (48 atoms, 72 k-points): 45 s on 16 vCPUs (AMD EPYC)."]}}